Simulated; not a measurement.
{"formula": "Gd3TaO7", "space_group": "C222_1", "property": "magnetic ordering temperature, exchange couplings and magnons", "method": {"name": "r²SCAN fit to collinear orders' energies, with a classical Monte Carlo", "program": "The DFT code and UppASD 6.0.2", "known_error": "Our tests had too few crystals with such spins to give its error."}, "notes": ["These values belong to the calculated collinear order, which may well not be the real one, and another order would have others.", "The couplings are from the energies of collinear orders, with the relaxed crystal held. 24 runs were made, in cells of up to 44 atoms. The k-meshes have 16 to 36 points.", "The model leaves out anisotropy, which can hold a collinear order against a small gain.", "The Curie–Weiss temperature is much rougher than an ordering temperature, and can have the wrong sign where couplings compete.", "A coupling's neighbours are the number of such pairs that an atom of its first site has, on average.", "With the same couplings, quantum spins S would have mean-field and Curie–Weiss temperatures (S + 1)/S times as large as these classical ones.", "The model leaves out the spins' dipolar energy, which matters where they order at a few kelvin.", "An element's sites are numbered as they come in the structure.", "The values leave out spin–orbit coupling.", "The remaining notes are on the crystal's structure and ground state.", "In a wide-gap oxide of Ti, V, Nb, Ta, Mo or W, the gap in r²SCAN is typically 0 to 15% below the measured edge of absorption, by our tests.", "r²SCAN can choose the wrong magnetic order, or give one to a crystal that really has none."], "caution": "Some of these results are doubtful; see the notes after them.", "values": {"neel_temperature_K": null, "mean_field_temperature_K": null, "curie_weiss_temperature_K": -16, "model_keeps_the_order": false, "magnon_bandwidth_meV": null, "mean_spins_with_what_they_induce_μB": {"Gd1": 7.0, "Gd2": 7.0}, "chief_couplings": [{"pair": "Gd2–Gd2", "distance_Å": 3.54, "neighbours": 1, "spins": "opposed", "J_meV": -0.65}, {"pair": "Gd2–Gd2", "distance_Å": 3.79, "neighbours": 2, "spins": "opposed", "J_meV": -0.46}, {"pair": "Gd2–Gd2", "distance_Å": 5.32, "neighbours": 2, "spins": "opposed", "J_meV": -0.02}, {"pair": "Gd2–Gd2", "distance_Å": 5.44, "neighbours": 2, "spins": "parallel", "J_meV": -0.02}, {"pair": "Gd1–Gd2", "distance_Å": 3.61, "neighbours": 2, "spins": "parallel", "J_meV": -0.68}, {"pair": "Gd1–Gd2", "distance_Å": 3.71, "neighbours": 2, "spins": "opposed", "J_meV": -0.7}, {"pair": "Gd1–Gd2", "distance_Å": 3.81, "neighbours": 2, "spins": "opposed", "J_meV": -0.32}, {"pair": "Gd1–Gd2", "distance_Å": 3.99, "neighbours": 2, "spins": "parallel", "J_meV": -0.2}, {"pair": "Gd1–Gd1", "distance_Å": 3.79, "neighbours": 2, "spins": "opposed", "J_meV": -0.8}]}, "structure": {"cell": {"a": 7.589, "b": 10.627, "c": 7.524}, "sites": [["Gd", "4a", 0.0319, 0, 0], ["Gd", "8c", 0.233, 0.2678, 0.758], ["Ta", "4a", 0.5018, 0, 0], ["O", "4b", 0, 0.1288, 0.25], ["O", "4b", 0, 0.563, 0.25], ["O", "4b", 0, 0.8614, 0.25], ["O", "8c", 0.1783, 0.3727, 0.0414], ["O", "8c", 0.2027, 0.3781, 0.4759]], "relaxed_in": "r²SCAN", "starting_structure": "a calculated one from the Alexandria database"}, "ground_state": {"method": "r²SCAN", "program": "dft", "energy_above_hull_meV_per_atom": 0, "magnetic_order": "antiferromagnetic", "kind_of_order_is_decided_in_this_method": false}, "notes_on_the_results": {"notes": ["They are fitted to E = −Σ J e·e over pairs of unit vectors, so a positive J favours parallel spins. There are 16 couplings, out to 6.5 Å, which take in those of longer bonds. Of the couplings, 7 are too small to tell from none, and taken as none. The fit misses the energies by 0.01 meV per spin, where those energies span 3.0 meV per spin.", "All of one atom's couplings add up to: Gd1 +1.86, Gd2 +1.70 meV. In such a sum each counts as positive where it favours this order. In the model, parallel spins lie 3.0 meV per spin above this order, with the structure held.", "Cooled in UppASD, the model ends in a spiral or canted state, 0.10 meV per spin below this order. That gain is 10.6% of the cooled state's energy. In that state the Gd1–Gd2 pairs at 3.61 Å that are parallel in this order have a mean cosine of −0.23, and the Gd2–Gd2 pairs at 3.79 Å that are opposed in this order have a mean cosine of −0.29.", "In a classical Monte Carlo (UppASD) the cooled state orders at 2.4 K, against 8.4 K in mean field. Since that state isn't the collinear order that was calculated, neither of its temperatures is given as a value.", "The remaining notes are on the crystal's structure and ground state.", "The magnetic order is undecided, since the lowest states are too close to rank with confidence.", "The gap depends on the order: in r²SCAN and on the same k-points, another state, with a net moment of 7.0 μB per formula unit, has a gap that is 0.19 eV narrower."]}, "run_times": {"this_property": ["r²SCAN single point, 6 runs (22 atoms, 36 k-points, spin-polarised): 36 to 46 s each on 4 vCPUs (AMD EPYC), summing to 4.1 min.", "r²SCAN single point, 18 runs (spin-polarised): from 20 s (22 atoms, 36 k-points) to 45 s (44 atoms, 3×3×3 k-mesh) on 16 vCPUs (AMD EPYC), summing to 9.9 min.", "UppASD, classical Heisenberg Monte Carlo temperature scan with the model's ground state (6 spins and 32 couplings per cell, supercells of some thousands of spins): 46 s on 16 vCPUs (AMD EPYC).", "Together these used 3.1 vCPU-hours."]}}